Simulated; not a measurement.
{"fragment": "CH2NC(CH3)NCH", "formula": "C4H6N2", "face": "CoAl(110)", "about": "Part of a network of reactions for the thermal atomic layer deposition of CoAl on itself. The slab was cut from the crystal at rev-vdW-DF2's lattice (a = 2.839 Å), and is 6.2 Å thick, with its lowest 50% of atoms held and Al and Co outermost. It's the face that NiAl and RhAl have lowest in rev-vdW-DF2, and its surface energy is 5% above that of CoAl's own lowest, (210), at the middle of the film's range of chemical potentials. In rev-vdW-DF2's tests of this slab with Cl, CO and an adatom, a finer k-mesh than the energies' moved an energy of adsorption by up to 0.02 eV (0.8%), a wider cell (where the site was the same) by 0.006 eV (0.3%), and more held layers by 0.04 eV (1.9%), where the percentages are of those energies' mean size. The clean slab has no moment in rev-vdW-DF2, but r²SCAN+rVV10 has a magnetic state that is 41 meV an atom lower, which isn't used.", "method": "Plane-wave PAW DFT. rev-vdW-DF2 made the structures and vibrations, from starts that learned potentials proposed, and r²SCAN+rVV10, optB88-vdW and RPBE are single points on those structures. optB88-vdW is close kin to rev-vdW-DF2, so their agreement shows little, and RPBE has no dispersion, so it binds large fragments too weakly. A star marks what is adsorbed. Each fragment is alone in its cell on a clean face, where a film that grows is crowded and rough. Energies are electronic, with no zero-point energy unless they say so. The slab is Al32Co32, with its lowest 32 atoms held, in a cell of 0.91 nm² by 22.5 Å, with a dipole correction. Its k-mesh is 2×2 shifted for structures and 3×3 shifted for energies, which are extrapolated from a Gaussian smearing of 0.2 eV. Each energy had a search for lower electronic states. rev-vdW-DF2's also tested for a magnet, and the other methods have spin only where it found one. Free molecules and solids were relaxed in rev-vdW-DF2 too, in cells and meshes of their own, and each method has one cutoff for them and the slab. Atoms count as bonded within 1.22 times the sum of their covalent radii plus 0.1 Å, and hollows of different stacking aren't told apart. Wavenumbers are with the slab held still, so by the reduced mass the stretch of a bond to one of its atoms is too low, by up to about half where that atom is much the lighter.", "search": "The learned potential PET-MAD relaxed 112 starts, which were made by docking it at random sites. It then tried 96 changes to the lowest. Another learned potential relaxed 144 more starts. DFT relaxed 5 of the proposed structures.", "known_errors": ["Against 9 binding energies of H, O and small molecules on Ru, Rh and Ir, derived from measurements, the mean absolute error was 0.33 eV (29% of the mean size) in rev-vdW-DF2, 0.49 (43%) in r²SCAN+rVV10, 0.33 (29%) in optB88-vdW and 0.29 (25%) in RPBE. In rev-vdW-DF2, all of them were too strong. RPBE's error is mostly that of NH₃ and two alkanes, which it binds too weakly or not at all. In rev-vdW-DF2, 7 differences between them of over 0.2 eV (0.61 on average) were 25% off, and 100% had the right sign. So rev-vdW-DF2 missed our pass mark (0.2 eV and 25%, with differences under 50% off and 85% right in sign). Trends between faces are barely tested. No measured case had a halogen, a precursor or a large ligand, or was on Mo or a compound.", "A random 75 early fragments were searched again, about three times as hard and from another seed. In rev-vdW-DF2 that found a state over 0.1 eV lower (3% of a mean formation energy) in 6 of them, by at most 0.8 eV. The larger ones among them had had about 50 to 65 starts on PET-MAD, where later ones have 112."], "first_starts_that_became_something_else_on_PET-MAD": {"CH2NC(CH3)NC* + H*": 3, "cyclo[C(CH3)NCH2CHN]*": 2, "CH3CNCH2* + HCN*": 1}, "formation_energy_eV": {"reaction": "4 CH4(g) + 2 NH3(g) → CH2NC(CH3)NCH* + 8 H2(g)", "rev-vdW-DF2": 4.03, "r²SCAN+rVV10": 4.46, "optB88-vdW": 4.05, "RPBE": 6.31, "range": "2.28 eV, 48% of their mean size (0.43 eV without RPBE)", "signs": "agree"}, "in_rev-vdW-DF2": {"bonded": "C to 2 Co; N to 1 Al and 1 Co (×2); C to 1 Co", "bonds_to_the_slab_Å": {"C1–Co(s)": [1.94, 2.04], "N3–Al(s)": [1.89], "N3–Co(s)": [2.06], "N9–Co(s)": [1.98], "N9–Al(s)": [2.22], "C10–Co(s)": [2.06]}, "own_bonds_Å": {"C1–N3": 1.41, "N3–C4": 1.39, "C4–C5": 1.49, "C4–N9": 1.35, "N9–C10": 1.47}, "bader_charge_e": -1.53, "bader_charges_e": {"C1": -0.02, "N3": -1.4, "C4": 0.84, "C5": 0.03, "N9": -1.22, "C10": 0.1}, "work_function_eV": {"clean": 5.0, "with_it": 3.95}, "d_band_centre_of_the_bonded_atoms_when_clean_eV": -0.72, "largest_move_of_a_slab_atom_Å": 0.27, "wavenumbers_cm-1": "70 109 152 201 240 274 307 318 370 464 480 520 543 631 666 744 810 908 980 991 1064 1132 1152 1197 1270 1346 1376 1413 1421 1435 2926 2932 2946 2988 2999 3040", "poses_and_their_eV_above_it_on_the_structures_mesh": [["C to 2 Co; N to 1 Al and 1 Co (×2); C to 1 Co", 0.0], ["C to 1 Al and 2 Co; N to 1 Al and 1 Co (×2); C to 2 Co; H to 1 Co", 0.13], ["C to 1 Al and 2 Co; N to 1 Al and 1 Co (×2); C to 1 Co (×2)", 0.14], ["C to 1 Al and 2 Co; N to 1 Al and 1 Co (×2); C to 1 Al; C to 1 Co", 0.15], ["C to 1 Al and 2 Co; H to 1 Co (×2); N to 1 Al and 1 Co; C to 2 Co", 0.49]], "structure_Å": "C1 0.00 0.00 1.39; H2 -0.50 0.26 2.34; N3 0.55 -1.29 1.33; C4 0.45 -2.47 2.06; C5 -0.39 -2.57 3.28; H6 0.00 -3.33 3.97; H7 -0.43 -1.60 3.79; H8 -1.43 -2.85 3.02; N9 1.14 -3.48 1.51; C10 0.86 -4.89 1.83; H11 -0.05 -5.02 2.44; H12 1.72 -5.33 2.37; Co(s) 0.57 1.12 -0.08; Co(s) -0.91 -1.04 -0.11; Al(s) 1.71 -1.17 -0.16; Al(s) -0.24 -3.47 -0.22; Co(s) 2.28 -3.55 -0.11; Co(s) 0.74 -5.71 -0.05"}, "run_times": ["a search for a fragment's poses with the learned potential PET-MAD (76 atoms): 441 s on 16 vCPUs (AMD EPYC).", "relaxations with a learned potential, and not DFT (76 atoms): 23 s on one shared H100.", "rev-vdW-DF2 relaxation of a slab, 6 runs (64 to 76 atoms): 17 to 114 s each on 16 vCPUs (AMD EPYC, Intel Xeon).", "rev-vdW-DF2 single point on a slab, with a search for lower electronic states, 3 runs (64 to 76 atoms): 11 to 204 s each on 16 vCPUs (AMD EPYC).", "r²SCAN+rVV10 single point on a slab, with a search for lower electronic states, 2 runs (64 to 76 atoms): 62 to 116 s each on 16 vCPUs (AMD EPYC, Intel Xeon).", "optB88-vdW single point on a slab, with a search for lower electronic states, 2 runs (64 to 76 atoms): 23 to 67 s each on 16 vCPUs (AMD EPYC, Intel Xeon).", "RPBE single point on a slab, with a search for lower electronic states, 2 runs (64 to 76 atoms): 15 to 20 s each on 16 vCPUs (AMD EPYC).", "rev-vdW-DF2 force constants of an adsorbate by finite differences in the DFT code, 2 runs (76 atoms): 434 to 843 s each on 16 vCPUs (Intel Xeon)."]}